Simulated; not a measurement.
{"formula": "HfNi5Si", "space_group": "P4/mmm", "property": "Bader charges", "method": {"name": "r²SCAN, with Bader's analysis of the density", "program": "our DFT code", "known_error": "In our tests on over 100 crystals, our DFT code's and VASP's mean charges of an element differed by 0.01 e in the median, and by about 0.3 e at most, in perchlorates, where our DFT code's match a calculation with all the electrons."}, "notes": ["Sites are numbered by element in the order of the structure's list, and are given only where an element's atoms differ by 0.05 e or more.", "A Bader charge is not an oxidation state: in a salt it's usually smaller, and in an alloy it also counts how the atoms share the space.", "Our own script averages the atoms' charges, and gives any maximum of the density on a bond between two like atoms of a non-metal or metalloid to those atoms.", "Electrons between the atoms, as in an electride, count as an atom's unless the density has a maximum there.", "The values leave out spin–orbit coupling."], "values": {"mean_charges_e": {"Hf": 1.6, "Ni": -0.43, "Si": 0.57}, "charges_of_unlike_sites_e": {"Ni1": -0.49, "Ni2": -0.42}, "mean_basin_volumes_Å3": {"Hf": 12.0, "Ni": 12.8, "Si": 10.8}}, "structure": {"cell": {"a": 3.697, "c": 6.359}, "sites": [["Hf", "1a", 0, 0, 0], ["Ni", "1c", 0.5, 0.5, 0], ["Ni", "4i", 0, 0.5, 0.2912], ["Si", "1d", 0.5, 0.5, 0.5]], "relaxed_in": "r²SCAN", "starting_structure": "a calculated one from the Alexandria database"}, "ground_state": {"method": "r²SCAN", "program": "our DFT code", "energy_above_hull_meV_per_atom": 85, "magnetic_order": "none"}, "run_times": {"this_property": ["Our DFT code, r²SCAN single point with Bader charges (7 atoms, 980 k-points): 30 s on 4 vCPUs (AMD EPYC)."]}}